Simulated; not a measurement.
{"formula": "SrMgAu2", "space_group": "Pnma", "property": "optical response and colour of a metal", "method": {"name": "r²SCAN", "program": "dft", "known_error": "In our tests on 21 metals, its reflectance near 633 nm missed the measured one by 4 percentage points in the median, but by 19 to 28 in copper, TiN and AuAl₂, and in an earlier test by 38 in VN."}, "notes": ["The spectrum is that of independent particles, without local fields or spin–orbit coupling. The free electrons' damping isn't calculated, but taken as 0.1 eV. The transitions between bands are smeared by 0.1 eV, and their lifetimes, which would smooth peaks and dips, are left out.", "A reflectance is a flat surface's at normal incidence, and the colour is that of its mirror reflection in daylight. They and ε are means over polarisations. The film is free-standing and has that mean ε, and the sunlight is AM1.5G. The sphere is far smaller than the wavelength, and a value for a range is a mean over photon energy. The dip is the lowest clear local minimum from 390 to 750 nm, and its place is only rough.", "r²SCAN puts the filled d bands of Au too high, so any transitions from them begin too low, in a true metal by some tenths of an eV.", "The lowest plasmon is taken as the first energy at which ε₁ rises through zero with an ε₂ under 2, or under 5 if that zero is sharp. The strongest peak of energy loss can lie far higher. Over 8 eV ε₁ often grazes zero, so the plasmon can be many eV wide, and another zero could have counted. Its energy hasn't been tested against measurement."], "caution": "The crystal's structure or ground state is in some doubt; see the notes after the results.", "values": {"unscreened_plasma_energy_of_free_electrons_eV": 3.65, "least_unscreened_plasma_energy_over_polarisations_eV": 3.14, "polarisation_of_plasmon_and_onset": "along b", "lowest_plasmon_eV": 8.29, "interband_onset_eV": null, "reflectance_percent": {"450 nm": 55, "550 nm": 62, "633 nm": 67, "650 nm": 67}, "permittivity_at_633_nm": {"ε1": -10, "ε2": 11}, "dip_in_reflectance": {"wavelength_nm": 480, "reflectance_percent": 52}, "interband_ε2": {"0.5 eV": 88, "0.75 eV": 55, "1 eV": 34, "1.25 eV": 28, "1.5 eV": 21, "2 eV": 10, "3 eV": 6.3, "5 eV": 3.8}, "plasmonic_quality_−ε1/ε2_at_633_nm": 0.91, "colour_CIELAB": {"L*": 83, "a*": 2, "b*": 7, "C*": 7}, "sunlight_absorbed_by_an_opaque_piece_percent": 33, "daylight_through_a_10_nm_film_percent": 40, "width_of_hyperbolic_range_eV": 0.0, "absorption_of_a_small_sphere_in_water_um2_per_um3": {"400 to 700 nm": 29, "700 to 1350 nm": 5.1}, "mean_interband_ε2_from_800_to_2500_nm": 42}, "structure": {"cell": {"a": 7.96, "b": 4.519, "c": 10.93}, "sites": [["Sr", "4c", 0.1492, 0.25, 0.1391], ["Mg", "4c", 0.4738, 0.25, 0.8974], ["Au", "4c", 0.1414, 0.25, 0.8161], ["Au", "4c", 0.2238, 0.25, 0.4365]], "relaxed_in": "r²SCAN", "starting_structure": "a guess, made by putting other elements into another crystal's structure, and relaxing or resizing it with learned potentials"}, "ground_state": {"method": "r²SCAN", "program": "dft", "energy_above_hull_meV_per_atom": 0, "magnetic_order": "none"}, "notes_on_the_results": {"notes": ["The free electrons' plasma energy is 3.65 eV (3.1 along a, 4.2 along b and 3.5 along c). The plasmon is given for light polarised along b, where the crystal conducts best. With the transitions between bands, the lowest plasmon lies at 8.29 eV, where that polarisation's ε₁ rises through zero and ε₂, with the free electrons' part, is 1.3.", "Up to 8 eV, the mean ε₂ of the transitions between bands has a local peak of 4.3 at 4.7 eV. For light polarised along b, the ε₂ of the transitions between bands is already over 1 at 0.3 eV, the lowest energy that is looked at, so no onset is given. A clear window, in which it stays under 1 just above the plasmon, is looked for only where the plasmon lies under 5 eV.", "At 633 nm, by axis, ε is −12 + 10i along a, −13 + 11i along b and −5.3 + 12i along c. Depending on the polarisation, it reflects 71% along a, 73% along b and 56% along c, a contrast of 17 points.", "Between 0.5 and 5 eV, a small sphere of it in water absorbs with its most prominent peak at 3.58 eV, where its cross-section for each volume is 91 μm² per μm³ and ε is −2.2 + 3.5i for the polarisation that absorbs most. The sphere's plasmon needs ε₁ near −3.5 and a small ε₂.", "From 3.96 eV to 6.02 eV, ε₁ is negative for one polarisation and positive for another. But to count as hyperbolic it has to be larger in size than ε₂ in both, and no such range is 0.05 eV wide. Within that stretch it comes nearest at 4.36 eV, where ε is 1.3 + 3.8i along a, −2.2 + 3.6i along b and 1.1 + 3.7i along c.", "The remaining notes are on the crystal's structure and ground state.", "Learned potentials relaxed some other structures of this formula and put them higher, and DFT didn't calculate them, so one may still be lower."]}, "run_times": {"this_property": ["r²SCAN single point with independent-particle optics (16 atoms, 168 k-points, 84-point k-mesh for the optics, 247 bands, k·p interpolation between the k-points): 78 s on 16 vCPUs (Intel Xeon)."]}}